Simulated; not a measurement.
{"formula": "SbBr3", "space_group": "Pnma", "property": "Bader charges", "method": {"name": "r²SCAN+rVV10, with Bader's analysis of the density", "program": "our DFT code", "known_error": "In our tests on over 100 crystals, our DFT code's and VASP's mean charges of an element differed by 0.01 e in the median, and by about 0.3 e at most, in perchlorates, where our DFT code's match a calculation with all the electrons."}, "notes": ["A Bader charge is not an oxidation state: in a salt it's usually smaller, and in an alloy it also counts how the atoms share the space.", "Our own script averages the atoms' charges, and gives any maximum of the density on a bond between two like atoms of a non-metal or metalloid to those atoms.", "The values leave out spin–orbit coupling.", "The remaining notes are on the crystal's structure and ground state.", "A real form can lie above another if it is made at high pressure or temperature. DFT can also misrank two forms, as r²SCAN puts rutile above anatase, and hcp Co above bcc.", "In a crystal of molecules, the gap in r²SCAN+rVV10 was typically 35 to 45% narrower than by G₀W₀ in our tests.", "With spin–orbit coupling a gap in r²SCAN+rVV10 is usually too narrow, so it needn't be nearer the real one than the gap without."], "structure": {"cell": {"a": 8.123, "b": 9.77, "c": 6.698}, "sites": [["Sb", "4c", 0.0147, 0.25, 0.023], ["Br", "4c", 0.4328, 0.25, 0.8423], ["Br", "8d", 0.185, 0.5645, 0.8588]], "relaxed_in": "r²SCAN+rVV10", "starting_structure": "a measured one from the Crystallography Open Database"}, "values": {"mean_charges_e": {"Sb": 1.4, "Br": -0.47}, "mean_basin_volumes_Å3": {"Sb": 24.0, "Br": 36.2}}, "ground_state": {"method": "r²SCAN+rVV10", "program": "our DFT code", "energy_above_hull_meV_per_atom": 6, "magnetic_order": "none"}, "notes_on_the_results": {"notes": ["The remaining notes are on the crystal's structure and ground state.", "The crystal lies 6 meV per atom above another structure of this formula, one from our own calculations in space group P2_1/c."]}, "run_times": {"this_property": ["Our DFT code, r²SCAN+rVV10 single point with Bader charges (16 atoms, 72 k-points): 14 s on 16 vCPUs (AMD EPYC)."]}}